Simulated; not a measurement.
{"formula": "ScFe4In", "space_group": "F-43m", "property": "orbital make-up of the electronic states", "method": {"name": "r²SCAN, with Löwdin's projections of the states", "program": "our DFT code", "known_error": "In our tests on 61 crystals, our DFT code and VASP agreed within 0.05 eV on a centre and 1 point on a share nine times in ten, but another choice of orbitals often changes a share by 10 to 60% of itself, and typically moves a centre by 0.1 eV, or by 0.3 for an early metal's d and 0.7 for a metal's p."}, "notes": ["Our DFT code projects the states on free atoms' orbitals, made orthogonal by Löwdin's method, and our own script averages over energy, so counts and shares are approximate.", "A shell's centre is the mean energy of the middle 80% of its filled states, over all its element's atoms, and its marks are the means around their 10% and 90% points. Its count includes its share of the bonds, so a formally empty shell has one too.", "Energies are from the Fermi level, and states are counted down to −12 eV, or −17 for Sc 3d, In 5s and In 5p. A shell may have gaps between its marks, so its centre is a mean and needn't be a level. Weight in a distant band can pull a mark far out, and the centre too.", "Densities of states are of both spins, and are converged to about 5%, except beside narrow peaks and in dips. Those at the Fermi level are averaged over about 0.1 eV, so beside a steep edge they take in its tail.", "The rest of the states lies in shells that aren't named, such as most elements' outer s, or in no orbital, as between the atoms. Most metals' empty p shells aren't projected on, so their neighbours' counts and shares take in part of that weight.", "The d shell of Sc is wide enough to take in part of the neighbours' states, so its weight in the filled states and at the Fermi level can be too high.", "These states are calculated without spin–orbit coupling, which would split In 5p.", "The remaining notes are on the crystal's structure and ground state.", "r²SCAN puts the magnetic metals Cr, Fe and Co too low in energy beside many of their compounds, so one that has been made can seem unstable, most of all where that element is among its competing phases.", "r²SCAN can give a metal moments that are too large, or that the real one lacks, and can choose the wrong order."], "values": {"filled_shells": {"Sc 3d": {"electrons_per_atom": 2.0, "centre_eV": -1.96, "lower_mark_eV": -4.9, "upper_mark_eV": -0.4}, "Fe 3d": {"electrons_per_atom": 6.7, "centre_eV": -2.5, "lower_mark_eV": -4.2, "upper_mark_eV": -0.8}, "In 5s": {"electrons_per_atom": 1.3, "centre_eV": -6.56, "lower_mark_eV": -8.2, "upper_mark_eV": -2.4}, "In 5p": {"electrons_per_atom": 2.8, "centre_eV": -3.25, "lower_mark_eV": -5.6, "upper_mark_eV": -0.7}}, "states_at_the_fermi_level_per_eV_per_atom": 0.84, "mean_states_per_eV_per_atom_in_ranges_from_the_fermi_level": {"−1.5 to 0 eV": 1.08, "−0.3 to 0 eV": 0.58, "0 to 0.3 eV": 0.99, "0 to 1.5 eV": 0.63}, "shares_at_the_fermi_level_percent": {"Fe 3d": 65, "Sc 3d": 13, "In 5p": 11, "the rest": 11}, "states_at_the_fermi_level_per_eV_per_atom_of_its_element": {"Sc 3d": 0.64, "Fe 3d": 0.82, "In 5s": 0.019, "In 5p": 0.55}}, "structure": {"cell": {"a": 7.085}, "sites": [["Sc", "4a", 0, 0, 0], ["Fe", "16e", 0.6259, 0.6259, 0.6259], ["In", "4c", 0.25, 0.25, 0.25]], "relaxed_in": "r²SCAN", "starting_structure": "a calculated one, made by putting other elements into a structure from the Materials Project or the Crystallography Open Database and relaxing it with the learned potential PET-OMat"}, "ground_state": {"method": "r²SCAN", "program": "our DFT code", "energy_above_hull_meV_per_atom": 87, "magnetic_order": "ferromagnetic"}, "notes_on_the_results": {"notes": ["Within 1.5 eV of the Fermi level the density of states, per eV and atom and averaged over about 0.1 eV, is highest (1.59) at −1.05 eV. Within 1.5 eV of the Fermi level it is lowest (0.32) at +0.95 eV."]}, "run_times": {"this_property": ["Our DFT code, r²SCAN single point with density of states (6 atoms, 9×9×9 k-mesh, 16×16×16 k-mesh for the density of states, spin-polarised): 52 s on 4 vCPUs (AMD EPYC)."]}}